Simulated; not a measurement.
{"series": "SiH3CH3* → SiH2CH3* + H* on TaSi₂(10-12)", "what_changes": "the layer that covers the face", "about": "These values are gathered from the members' own records, and the series may have further members that aren't given here. A pair of members is compared in the methods that have both. The methods disagree on it if two put it in opposite orders, each by more than any stated margin, and it's otherwise too close to tell if one is within that margin. Signs are counted likewise. A percentage is null where the mean size is within the margin. Agreement between methods doesn't show that they're right.", "quantities": [{"quantity": "the top above the free molecule, in eV", "methods_and_checks": ["Plane-wave PAW DFT. rev-vdW-DF2 made the structures and vibrations, from starts that learned potentials proposed, and r²SCAN+rVV10, optB88-vdW and RPBE are single points on those structures. optB88-vdW is close kin to rev-vdW-DF2, so their agreement shows little. RPBE has no dispersion, so it binds large fragments too weakly, to the slab and to each other. A star marks what is adsorbed. Energies are electronic, with no zero-point energy unless they say so. PET-MAD ran with D3 dispersion. A covered cell keeps its whole layer, and no barrier to getting through that is counted. Against 15 barriers of small molecules on Ru, Rh, Ir and NiAl, derived from measurements (three are those of functionals that match molecular beams, one of them RPBE), the mean absolute error was 0.41 eV (46% of the mean size) in rev-vdW-DF2, 0.50 (55%) in r²SCAN+rVV10, 0.35 (39%) in optB88-vdW and 0.16 (18%) in RPBE. On average rev-vdW-DF2 put the 7 from the gas 0.56 eV (77%) too low, the 5 splittings on the surface 0.29 eV (31%) too low and the 3 recombinations 0.28 eV (22%) too high. In rev-vdW-DF2, 29 differences between them of over 0.2 eV (0.87 on average) were 58% off, and 86% had the right sign. So rev-vdW-DF2 missed our pass mark (0.2 eV and 25%, with differences under 50% off and 85% right in sign). RPBE met it. Trends between faces are barely tested. No measured case had a halogen, a precursor or a large ligand, or was on Mo or a silicide. That check is of clean faces. Among spectators only two values were checked, water's binding among O on Ru and CO's barrier to burning among O on Rh (with 0.44 of a layer, against the measured 0.5), and the mean absolute error was 0.18 eV (20% of the mean size) in rev-vdW-DF2, 0.33 (37%) in r²SCAN+rVV10, 0.18 (21%) in optB88-vdW and 0.27 (30%) in RPBE. These are too few for a pass."], "members": [{"member": "none", "rev-vdW-DF2": -0.77, "r²SCAN+rVV10": -0.84, "optB88-vdW": -0.59, "RPBE": 0.01}, {"member": "N(CH3)2*, 6 in the cell, or 3.9 a nm²", "note": "Its own record lists doubts. ", "rev-vdW-DF2": -0.23, "r²SCAN+rVV10": -0.34, "optB88-vdW": -0.14, "RPBE": 0.91}, {"member": "I*, 10 in the cell, or 6.5 a nm²", "note": "On the lowest proposed path DFT found no saddle, and its start relaxed straight to the products. Its own record lists doubts. ", "rev-vdW-DF2": 0.89, "r²SCAN+rVV10": 1.03, "optB88-vdW": 1.16, "RPBE": 2.19}, {"member": "Br*, 12 in the cell, or 7.9 a nm²", "note": "On the lowest proposed path DFT couldn't converge this step's saddle, so the barrier is only an estimate, which may be too high or too low. Its own record lists doubts. ", "r²SCAN+rVV10": 0.96, "optB88-vdW": 0.95, "RPBE": 2.1}, {"member": "CH3O*, 12 in the cell, or 7.9 a nm²", "note": "On the lowest proposed path DFT found no saddle, and its start relaxed straight to the products. Its own record lists doubts. ", "r²SCAN+rVV10": -1.1, "optB88-vdW": -0.39, "RPBE": 0.98}, {"member": "Cl*, 14 in the cell, or 9.2 a nm²", "note": "Its own record lists doubts. ", "rev-vdW-DF2": 0.76, "r²SCAN+rVV10": 0.75, "optB88-vdW": 0.73, "RPBE": 1.98}, {"member": "Si*, 18 in the cell, or 11.8 a nm²", "rev-vdW-DF2": 0.18, "r²SCAN+rVV10": 0.13, "optB88-vdW": 0.18, "RPBE": 0.76}, {"member": "F*, 24 in the cell, or 15.7 a nm²", "note": "Its own record lists doubts. ", "r²SCAN+rVV10": -0.02, "optB88-vdW": 0.19, "RPBE": 1.32}, {"member": "Ta*, 27 in the cell, or 17.7 a nm²", "note": "Its own record lists doubts. ", "rev-vdW-DF2": -2.57, "r²SCAN+rVV10": -2.97, "optB88-vdW": -2.4, "RPBE": -1.91}]}]}